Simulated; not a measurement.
{"formula": "Ac2AgUS6", "space_group": "R3", "property": "relaxed structure and formation energy", "method": {"name": "r²SCAN+rVV10", "program": "dft", "known_error": "On compounds of Pa to Cm in our tests, with or without rVV10, it missed over 50 measured formation enthalpies by 0.07 to 0.08 eV per atom and 147 volumes by 2.2% on average."}, "notes": ["A learned potential took the relaxation's first steps, and DFT finished it. No distortion of lower symmetry was looked for, except any that an order of spins or orbitals brings, so the crystal may be unstable against one.", "The values with spin–orbit coupling rest on a further run, with no atom moved and the spins started along c. All the others leave it out. With Pa to Cm we haven't tested the coupling's effect on the formation energy against measurement, and it can differ much between functionals and between programs.", "The hull is built from a list of measured and predicted phases of these elements, in the same method. Most of those were relaxed by a learned potential and then loosely by DFT, which in a few left the potential's cell as it was.", "In our tests the cohesive energies of 22 transition metals missed by 0.4 eV per atom on average, and a compound carries its elements' errors in proportion.", "In our tests the cohesive energies of Th to Cm missed by up to 1 eV per atom.", "A label such as Ac1 counts that element's sites, in the structure's order.", "The formation energy is relative to fcc Ag, fcc Ac, α-U and orthorhombic S₈.", "Our list of phases has no other structure of this formula, so none was compared.", "A partly filled 5f shell has several states in r²SCAN, and a calculation can end in one that is up to 0.1 eV per atom above the lowest, with another gap and another ranking of the magnetic orders.", "The moments on uranium are the spins alone, without the orbital moment, which opposes the spin and is usually as large or larger. The real moments on uranium, and their order, may be quite different, or they may vanish.", "Actinium and uranium have no stable isotopes, so this crystal is radioactive.", "Its gap is called direct or indirect in the zone of the magnetic cell, which is twice as large as the crystal's primitive cell and folds its bands. r²SCAN puts the filled 5f levels of uranium too high and the empty ones too low, so the real gap may be much wider than r²SCAN's.", "With spin–orbit coupling a gap in r²SCAN+rVV10 is usually too narrow, so it needn't be nearer the real one than the gap without.", "r²SCAN+rVV10 can choose the wrong magnetic order, or give one to a crystal that really has none."], "values": {"formation_energy_eV_per_atom": -1.812, "energy_above_hull_meV_per_atom": 88, "cohesive_energy_eV_per_atom": 5.34, "band_gap_eV": 1.36, "gap_is_direct": true, "least_direct_gap_eV": 1.36, "density_g_per_cm3": 6.38, "volume_Å3_per_atom": 25.82, "magnetic_order": "antiferromagnetic", "kind_of_order_is_decided_in_this_method": true, "net_moment_μB_per_formula_unit": 0.0, "formation_energy_with_spin_orbit_eV_per_atom": -1.818, "band_gap_with_spin_orbit_eV": 1.18, "dimensions_of_bonding": 3, "is_polar": true, "nearest_neighbours_Å": {"Ag–S": 2.6, "U–S": 2.6, "Ac–S": 2.95}, "neighbours": {"Ag": "6 S (3 at 2.60 and 3 at 2.78 Å) [AgS₆ octahedron, angles 84 to 105°]", "Ac1": "6 S (3 at 2.96 and 3 at 3.09 Å)", "Ac2": "9 S (3 at 2.95, 3 at 3.17 and 3 at 4.04 Å) and 1 U at 3.95 Å [3 more S at 4.35 Å]", "U": "6 S at 2.60 Å [US₆ octahedron, angles 86 to 97°]", "S1": "1 U at 2.60 Å, 1 Ag at 2.78 Å and 2 Ac at 2.95 and 3.09 Å", "S2": "1 U at 2.60 Å, 1 Ag at 2.60 Å and 3 Ac (1 at 2.96, 1 at 3.17 and 1 at 4.04 Å)"}, "shortest_distances_of_other_pairs_Å": {"Ag–Ac": 3.93}, "lowest_mixture_of_other_formulas": [{"formula": "Ac2US5", "space_group": "Pnma", "share_of_atoms": 0.8, "formation_energy_eV_per_atom": -2.349, "structure_is_by_analogy": true}, {"formula": "AgS2", "space_group": "Pa-3", "share_of_atoms": 0.1, "formation_energy_eV_per_atom": -0.093, "structure_is_by_analogy": true}, {"formula": "Ag2S", "space_group": "P2_1/c", "share_of_atoms": 0.1, "formation_energy_eV_per_atom": -0.107, "structure_is_from": "the Materials Project"}], "energy_above_that_mixture_meV_per_atom": 88}, "structure": {"cell": {"a": 7.261, "c": 16.962}, "sites": [["Ag", "3a", 0, 0, 0], ["Ac", "3a", 0, 0, 0.2314], ["Ac", "3a", 0, 0, 0.7456], ["U", "3a", 0, 0, 0.5127], ["S", "9b", 0.0058, 0.4059, 0.7686], ["S", "9b", 0.0254, 0.6167, 0.2714]], "relaxed_in": "r²SCAN+rVV10", "before_relaxation": {"source": "a calculated one from the Alexandria database", "space_group": "R3", "cell": {"a": 7.229, "c": 18.029}, "sites": [["Ag", "3a", 0, 0, 0], ["Ac", "3a", 0, 0, 0.2202], ["Ac", "3a", 0, 0, 0.7297], ["U", "3a", 0, 0, 0.513], ["S", "9b", 0.0032, 0.3999, 0.7707], ["S", "9b", 0.0289, 0.6236, 0.2694]]}}, "notes_on_the_results": {"notes": ["Through its 6 S, Ag shares faces with 2 Ac, edges with 3 Ac, and corners with 3 Ac and 6 U. Through its 6 S, Ac1 shares a face with 1 Ag, edges with 3 Ac and 3 U, and corners with 3 Ag and 3 Ac (Ac–S–Ac 116°). Through its 9 S, Ac2 shares faces with 1 Ag and 1 U, edges with 3 Ag, 3 Ac and 3 U, and corners with 9 Ac. Through its 6 S, U shares a face with 1 Ac, edges with 6 Ac, and corners with 6 Ag."]}, "run_times": {"relaxation_and_ground_state": ["The learned potential PET-OMat, first guess at the structure, which DFT may not use (10 atoms): 9 s on 4 vCPUs (AMD EPYC).", "r²SCAN+rVV10 single point, 5 runs: from 46 s (10 atoms, 3×3×3 k-mesh, light settings) to 3.1 min (10 atoms, 50 k-points, spin-polarised) on 4 vCPUs (Intel Xeon), summing to 7.1 min.", "r²SCAN+rVV10 single point, 4 runs (spin-polarised): from 21 s (20 atoms, 16 k-points, light settings) to 2.7 min (20 atoms, 81 k-points) on 16 vCPUs (Intel Xeon), summing to 4.3 min.", "r²SCAN+rVV10 relaxation (10 atoms, 50 k-points, spin-polarised, 11 steps): 3.2 min on 16 vCPUs (Intel Xeon).", "r²SCAN+rVV10 single point with band energies, 3 runs (20 atoms, spin-polarised): from 79 s (16 k-points, bands at 9 k-points) to 2.8 min (81 k-points, bands at 33 k-points) on 16 vCPUs (Intel Xeon), summing to 6.5 min.", "r²SCAN+rVV10+SOC single point with band energies, 2 runs (20 atoms, 16 k-points): 1.9 min (bands at 9 k-points) and 30 min (with a search for the band edges over many further k-points) on 16 vCPUs.", "Together these used 13 vCPU-hours."]}}